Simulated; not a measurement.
{"material": "amorphous SiO₂/largely crystalline HfO₂ with an oxide layer of 50% Nb and 50% W", "family": "dipole layers between amorphous silica and largely crystalline hafnia", "design": {"dopant": "W", "codopant": "Nb", "share": 50}, "added_cations_1e14_per_cm2": {"Nb": 3.63, "W": 3.63}, "method": "Learned potentials made this structure. NEP89 quenched the two films, and PET-MAD relaxed them, and then, with every mass set to 25 u, melted the middle of the stack at 5000 K, held it at 3200 K for 4.5 ps, cooled it to 1400 K in 9 ps and then to 100 K, and relaxed it. r²SCAN at 500 eV (PAW, Γ point, dipole correction) then relaxed it for up to 12 steps, towards 0.12 eV/Å. Atoms tagged 0 stayed where the potentials put them, and those tagged 2 moved as one body. The undoped stacks' and crystalline oxides' values were calculated beforehand in the DFT code, with the same PAW files. A threshold shift is the vacuum step of a blank, which is the same stack with a layer of HfO₂, less this stack's.", "check_against_measurements": "This method missed its check: for six elements, differences between mean shifts were 0.32 V off, where 0.25 was allowed and predicting no change gives 0.44. That supports a large change's direction, and not its size. The other quantities are unchecked. No measured shift was compared for Nb. No measured shift was compared for W.", "limits": "There is no silicon channel, gate metal or fixed charge, and the layer was put at the interface by hand. The potentials have no explicit long-range electrostatics. PET-MAD's energies favour large dipoles more than r²SCAN's do, so it probably exaggerates differences between layers. The slab's free faces can set its gap. The melt's height is fixed by an assumed volume for each oxide, which the added thickness mostly repeats.", "note": "This is one small glass. Its step scatters from glass to glass by 0.6 to 1.2 V, depending on the layer, so only the mean of many is a prediction. A state's shares are as the DFT code divides it among the atoms, and another division would give other shares.", "zero_of_the_shifts": "The blank only adds HfO₂ to HfO₂, which should shift nothing, yet its vacuum step lies 0.26 ± 0.05 V from that of the stack with no layer, for an unknown cause. So the zero of these shifts is unsure by about that much, and those from the blank were mostly more negative than the measured ones. This layer's mean shift is negative from the blank and positive from the stack with no layer, so the calculation doesn't show which way it moves a threshold.", "threshold_shift_of_all_cells_V": {"mean": -0.251, "standard_error": 0.067, "cells": 125, "mean_from_the_stack_with_no_layer": 0.015}, "r2SCAN": {"vacuum_step_hafnia_less_silica_eV": -1.868, "slab_gap_eV": 3.219, "highest_filled_state_shares": {"O": 0.94, "Si": 0.0, "Hf": 0.02, "Nb": 0.03, "W": 0.01}, "lowest_empty_state_shares": {"O": 0.36, "Si": 0.0, "Hf": 0.08, "Nb": 0.05, "W": 0.51}, "threshold_shift_V": 0.348, "largest_force_left_eV_per_angstrom": 0.092, "dopants": {"Nb": {"effective_coordination_number": 5.04, "oxygen_bond_angstrom": 1.942, "share_of_its_oxygens_on_Si": 0.11, "share_of_its_oxygens_on_Hf": 0.63}, "W": {"effective_coordination_number": 4.12, "oxygen_bond_angstrom": 1.81, "share_of_its_oxygens_on_Si": 0.11, "share_of_its_oxygens_on_Hf": 0.39}}, "Si_O_Si_bridges": 46, "oxygens_on_one_Si": 4, "O_O_bonds": 0}, "structure_from_the_learned_potentials": {"cell_angstrom": [10.5, 10.5, 31.0], "elements": "O Si O Si O O O Si O O Si Si O O Si Si O Si O Si O O O O O O Si O O Si Si O Si O O O O O O O O O Si O Si Si Si Si O O O O O O O O Si Si O O O O Si Si O O Si O O O O Si O O Hf O Hf O O O O O O O Hf Hf O Hf O O O O O O O O O O O Hf O Hf O O O Hf Hf O Hf O Hf O O O O Hf O O O O O Hf Hf Hf O Hf O Hf O O O O O Hf Hf O Hf Hf Hf O Hf O Hf O O O O O O O O O Nb Nb O O O O Nb O O W W O O O W W O O O O O Nb", "tags": "100110101110011100010110001110011100100000011001011110001000101100111110121121111111111222122111222222212111222122212121222111112221211222211122111111111111111111111111111111", "positions_angstrom": [[6.023, 0.916, 12.1], [8.084, 5.656, 6.921], [2.458, 1.23, 8.118], [0.208, 1.406, 12.302], [4.136, 6.189, 10.272], [4.621, 7.228, 5.826], [2.404, 2.998, 10.175], [8.967, 0.831, 7.506], [3.924, 7.095, 12.736], [6.499, 8.698, 11.202], [2.684, 3.247, 11.741], [7.81, 8.662, 7.123], [7.625, 8.585, 8.756], [8.353, 6.91, 10.993], [3.151, 6.302, 11.575], [7.056, 9.487, 9.926], [8.011, 5.58, 8.55], [2.859, 3.557, 6.088], [8.404, 7.239, 6.594], [7.562, 7.8, 12.092], [5.014, 1.647, 7.564], [2.758, 10.292, 19.343], [9.399, 2.315, 11.967], [6.356, 9.006, 6.491], [0.539, 3.223, 8.286], [4.599, 8.04, 8.29], [5.744, 2.407, 11.533], [9.083, 4.547, 10.759], [6.548, 7.012, 13.105], [5.016, 5.669, 6.24], [3.93, 6.607, 8.716], [8.633, 9.86, 10.542], [1.251, 7.377, 9.563], [1.474, 2.443, 12.497], [9.648, 1.973, 6.557], [4.716, 5.544, 7.818], [0.55, 0.386, 11.09], [10.43, 6.488, 9.274], [6.643, 5.344, 6.156], [5.637, 10.237, 9.08], [2.336, 6.854, 8.474], [2.965, 3.714, 7.7], [6.07, 1.26, 8.711], [6.936, 3.416, 12.01], [5.138, 7.668, 13.661], [10.417, 3.417, 6.767], [4.815, 8.59, 6.76], [8.95, 9.958, 13.929], [9.85, 0.458, 8.8], [2.741, 0.115, 13.159], [7.55, 0.274, 14.071], [9.416, 2.481, 15.719], [1.829, 7.111, 11.064], [3.967, 4.629, 5.494], [7.546, 1.38, 8.064], [0.984, 8.976, 9.366], [6.017, 0.229, 13.57], [3.644, 0.997, 6.975], [3.87, 9.921, 6.545], [9.304, 4.615, 6.537], [4.244, 2.822, 12.015], [1.226, 3.705, 5.785], [8.974, 5.908, 9.859], [8.55, 3.678, 12.026], [8.76, 9.914, 6.718], [3.258, 1.998, 5.729], [10.251, 10.024, 9.994], [5.021, 1.113, 14.532], [5.898, 2.299, 9.929], [8.823, 4.371, 13.522], [10.182, 0.422, 13.494], [2.073, 2.758, 8.652], [1.926, 7.987, 17.907], [3.259, 8.99, 23.685], [8.486, 3.579, 20.297], [8.51, 10.317, 21.56], [1.507, 7.876, 23.97], [1.363, 7.588, 21.796], [3.287, 2.166, 19.822], [8.5, 2.3, 21.812], [1.517, 2.362, 21.768], [6.807, 4.689, 19.97], [6.804, 9.951, 19.785], [3.367, 4.686, 20.06], [3.172, 0.879, 21.425], [5.183, 8.653, 19.964], [5.111, 7.597, 21.836], [10.258, 10.463, 25.073], [8.506, 4.061, 25.499], [5.005, 4.06, 25.506], [0.974, 0.77, 17.452], [8.509, 1.255, 25.448], [1.51, 9.315, 25.497], [8.558, 7.607, 21.828], [5.153, 3.352, 18.132], [1.419, 5.558, 18.885], [10.257, 8.991, 23.684], [8.506, 9.313, 25.499], [5.007, 6.503, 25.449], [3.259, 5.21, 25.075], [10.254, 1.213, 23.488], [3.259, 10.46, 25.076], [1.504, 6.504, 25.442], [8.552, 5.12, 21.777], [1.503, 1.256, 25.445], [10.288, 0.856, 21.298], [3.303, 6.227, 21.434], [9.41, 9.367, 15.374], [6.758, 10.461, 25.075], [3.26, 3.741, 23.684], [8.506, 2.625, 23.973], [6.779, 2.18, 19.755], [6.753, 3.742, 23.686], [3.259, 1.214, 23.493], [5.008, 9.312, 25.502], [1.539, 3.769, 20.115], [6.752, 6.464, 23.493], [2.779, 6.145, 16.332], [6.755, 8.992, 23.683], [10.428, 7.238, 16.348], [10.257, 6.463, 23.489], [8.506, 7.876, 23.973], [6.756, 5.21, 25.077], [1.42, 8.648, 19.952], [5.027, 2.294, 21.81], [8.506, 8.793, 20.086], [10.191, 7.347, 19.916], [10.384, 2.554, 17.443], [1.51, 4.062, 25.499], [3.258, 6.464, 23.491], [5.011, 1.254, 25.451], [2.895, 9.478, 15.705], [8.509, 6.502, 25.443], [5.053, 3.622, 20.256], [6.776, 6.181, 21.445], [10.258, 3.739, 23.684], [5.007, 7.874, 23.974], [1.509, 2.625, 23.972], [10.258, 5.21, 25.072], [5.058, 5.086, 21.733], [6.723, 0.835, 21.305], [8.513, 3.196, 18.17], [5.006, 2.624, 23.976], [6.756, 1.216, 23.491], [5.305, 9.285, 13.524], [1.796, 3.048, 18.079], [4.667, 7.415, 15.186], [3.302, 7.742, 20.131], [8.327, 6.039, 15.91], [1.46, 5.153, 21.692], [6.791, 7.434, 19.883], [10.325, 2.188, 19.699], [8.749, 4.257, 15.404], [10.252, 6.166, 21.416], [10.156, 4.651, 20.108], [10.462, 4.53, 16.609], [8.64, 8.656, 12.971], [7.044, 8.304, 15.632], [3.526, 7.951, 16.654], [10.254, 9.897, 19.788], [7.019, 3.622, 16.024], [3.222, 0.555, 14.736], [6.732, 2.681, 17.615], [2.167, 1.851, 15.159], [4.854, 10.273, 21.284], [1.532, 10.232, 21.537], [2.561, 1.246, 18.189], [8.586, 7.945, 16.305], [4.734, 8.392, 17.957], [3.832, 1.051, 17.058], [2.642, 4.835, 12.074], [6.635, 1.065, 17.133], [8.471, 8.433, 18.002], [1.142, 6.115, 17.197]]}, "structure_after_r2SCAN": {"cell_angstrom": [10.5, 10.5, 31.0], "elements": "O Si O Si O O O Si O O Si Si O O Si Si O Si O Si O O O O O O Si O O Si Si O Si O O O O O O O O O Si O Si Si Si Si O O O O O O O O Si Si O O O O Si Si O O Si O O O O Si O O Hf O Hf O O O O O O O Hf Hf O Hf O O O O O O O O O O O Hf O Hf O O O Hf Hf O Hf O Hf O O O O Hf O O O O O Hf Hf Hf O Hf O Hf O O O O O Hf Hf O Hf Hf Hf O Hf O Hf O O O O O O O O O Nb Nb O O O O Nb O O W W O O O W W O O O O O Nb", "tags": "100110101110011100010110001110011100100000011001011110001000101100111110121121111111111222122111222222212111222122212121222111112221211222211122111111111111111111111111111111", "positions_angstrom": [[6.08, 0.863, 12.11], [8.084, 5.656, 6.921], [2.458, 1.23, 8.118], [0.243, 1.352, 12.289], [4.133, 6.16, 10.263], [4.621, 7.228, 5.826], [2.403, 2.979, 10.18], [8.967, 0.831, 7.506], [3.928, 7.069, 12.716], [6.516, 8.68, 11.19], [2.714, 3.202, 11.744], [7.81, 8.662, 7.123], [7.625, 8.585, 8.756], [8.379, 6.888, 10.951], [3.149, 6.267, 11.561], [7.063, 9.492, 9.922], [8.011, 5.58, 8.55], [2.859, 3.557, 6.088], [8.404, 7.239, 6.594], [7.584, 7.759, 12.042], [5.014, 1.647, 7.564], [2.908, 9.971, 19.277], [9.443, 2.252, 11.911], [6.356, 9.006, 6.491], [0.539, 3.223, 8.286], [4.599, 8.04, 8.29], [5.777, 2.356, 11.546], [9.092, 4.513, 10.743], [6.577, 6.915, 13.011], [5.016, 5.669, 6.24], [3.93, 6.607, 8.716], [8.639, 9.86, 10.544], [1.251, 7.377, 9.559], [1.525, 2.371, 12.518], [9.648, 1.973, 6.557], [4.716, 5.544, 7.818], [0.59, 0.352, 11.072], [10.43, 6.488, 9.274], [6.643, 5.344, 6.156], [5.637, 10.237, 9.08], [2.336, 6.854, 8.474], [2.965, 3.714, 7.7], [6.07, 1.26, 8.711], [6.98, 3.355, 12.025], [5.196, 7.569, 13.603], [10.417, 3.417, 6.767], [4.815, 8.59, 6.76], [9.01, 9.85, 13.913], [9.85, 0.458, 8.8], [2.802, -0.042, 13.125], [7.6, 0.15, 14.093], [9.57, 2.251, 15.604], [1.825, 7.075, 11.059], [3.967, 4.629, 5.494], [7.546, 1.38, 8.064], [0.984, 8.976, 9.366], [6.076, 0.145, 13.566], [3.644, 0.997, 6.975], [3.87, 9.921, 6.545], [9.304, 4.615, 6.537], [4.271, 2.763, 12.014], [1.226, 3.705, 5.785], [8.991, 5.876, 9.841], [8.594, 3.612, 11.998], [8.76, 9.914, 6.718], [3.258, 1.998, 5.729], [10.255, 10.016, 9.984], [5.056, 1.012, 14.515], [5.906, 2.281, 9.942], [8.929, 4.265, 13.495], [10.208, 0.348, 13.462], [2.073, 2.758, 8.652], [2.037, 7.711, 17.851], [3.445, 8.605, 23.604], [8.681, 3.22, 20.221], [8.685, 9.963, 21.488], [1.692, 7.491, 23.89], [1.542, 7.218, 21.713], [3.44, 1.834, 19.744], [8.684, 1.938, 21.734], [1.698, 2.005, 21.695], [6.994, 4.332, 19.89], [6.982, 9.608, 19.715], [3.548, 4.35, 19.984], [3.338, 0.529, 21.343], [5.366, 8.306, 19.88], [5.292, 7.226, 21.751], [10.443, 10.078, 24.993], [8.692, 3.676, 25.419], [5.19, 3.675, 25.426], [1.107, 0.451, 17.39], [8.694, 0.87, 25.368], [1.695, 8.93, 25.416], [8.742, 7.233, 21.748], [5.311, 3.002, 18.064], [1.621, 5.232, 18.77], [10.442, 8.606, 23.603], [8.691, 8.928, 25.418], [5.192, 6.118, 25.369], [3.444, 4.825, 24.995], [10.44, 0.828, 23.408], [3.445, 10.075, 24.995], [1.69, 6.12, 25.362], [8.736, 4.745, 21.704], [1.688, 0.871, 25.365], [10.474, 0.507, 21.224], [3.484, 5.877, 21.35], [9.535, 9.197, 15.312], [6.943, 10.076, 24.995], [3.445, 3.356, 23.604], [8.691, 2.24, 23.893], [6.96, 1.834, 19.67], [6.939, 3.357, 23.605], [3.444, 0.829, 23.413], [5.193, 8.926, 25.422], [1.712, 3.447, 20.022], [6.937, 6.079, 23.413], [2.921, 5.908, 16.237], [6.94, 8.607, 23.603], [10.608, 6.985, 16.186], [10.442, 6.078, 23.408], [8.691, 7.491, 23.892], [6.941, 4.825, 24.997], [1.595, 8.304, 19.871], [5.209, 1.928, 21.729], [8.684, 8.459, 20.02], [10.367, 6.998, 19.836], [10.551, 2.251, 17.313], [1.695, 3.678, 25.418], [3.444, 6.079, 23.411], [5.196, 0.869, 25.371], [3.0, 9.234, 15.644], [8.694, 6.117, 25.362], [5.228, 3.27, 20.18], [6.96, 5.819, 21.354], [10.444, 3.354, 23.603], [5.192, 7.489, 23.894], [1.694, 2.24, 23.891], [10.444, 4.826, 24.992], [5.243, 4.72, 21.654], [6.896, 0.483, 21.219], [8.692, 2.841, 18.094], [5.192, 2.238, 23.895], [6.941, 0.831, 23.411], [5.367, 9.193, 13.547], [1.957, 2.72, 17.994], [4.814, 7.227, 15.133], [3.476, 7.403, 20.062], [8.477, 5.801, 15.927], [1.63, 4.799, 21.606], [6.976, 7.088, 19.8], [10.506, 1.858, 19.632], [8.891, 4.046, 15.367], [10.426, 5.811, 21.326], [10.33, 4.328, 20.004], [10.608, 4.262, 16.566], [8.673, 8.575, 12.936], [7.212, 8.047, 15.59], [3.656, 7.712, 16.576], [10.436, 9.555, 19.737], [7.183, 3.362, 15.989], [3.29, 0.355, 14.708], [6.9, 2.362, 17.54], [2.213, 1.62, 15.179], [5.024, 9.918, 21.193], [1.715, 9.873, 21.484], [2.697, 0.917, 18.121], [8.77, 7.724, 16.229], [4.867, 8.107, 17.889], [3.978, 0.728, 16.996], [2.67, 4.793, 12.08], [6.804, 0.758, 17.011], [8.688, 8.176, 17.936], [1.291, 5.856, 17.107]]}, "run_times": ["melt and quench of 2 cells with the learned potential PET-MAD, 64 runs (174 atoms): 2,181 to 5,642 s each on 4 vCPUs (AMD EPYC, Intel Xeon).", "r²SCAN relaxation, 128 runs (174 atoms): 111 to 949 s each on 16 vCPUs (AMD EPYC, Intel Xeon).", "HSE06 single point, 4 runs (174 atoms): 442 to 530 s each on 16 vCPUs (AMD EPYC)."]}